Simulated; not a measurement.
{"formula": "Sc3CoAg2", "space_group": "Cmmm", "property": "electric field gradients and quadrupole couplings", "method": {"name": "r²SCAN", "program": "dft", "known_error": "In our tests on 74 crystals, none a known magnet or with a U, 83 quadrupole couplings lay typically 10% from the measured ones, but small ones can be far off, and in four salts with nearly degenerate d orbitals Fe's Mössbauer splittings were mostly 1.6 to 3 times too large."}, "notes": ["The gradients are for atoms at rest. Vzz is the tensor's principal value of largest size. A coupling is the size of eQVzz/h, for the isotope's tabulated quadrupole moment Q (Stone, IAEA, INDC(NDS)-0833, 2021). A site's number counts its element's sites in the structure's order.", "The gradients are those of the magnetic state, whose order, uneven filling of the orbitals or slight distortion can give a site a gradient or an asymmetry that the structure's symmetry forbids. Where it makes a site's atoms differ, the largest is given. An NQR line leaves out the hyperfine field of that order, which would split it.", "The remaining notes are on the crystal's structure and ground state.", "r²SCAN puts the magnetic metals Cr, Fe and Co too low in energy beside many of their compounds, so one that has been made can seem unstable, most of all where that element is among its competing phases.", "r²SCAN can give a metal moments that are too large, or that the real one lacks, and can choose the wrong order."], "caution": "Some of these results are doubtful; see the notes after them.", "structure": {"cell": {"a": 4.673, "b": 13.994, "c": 6.807}, "sites": [["Sc", "4k", 0, 0, 0.2364], ["Sc", "8n", 0, 0.3273, 0.2297], ["Co", "4i", 0, 0.1654, 0], ["Ag", "2b", 0.5, 0, 0], ["Ag", "2c", 0.5, 0, 0.5], ["Ag", "4j", 0, 0.164, 0.5]], "relaxed_in": "r²SCAN", "starting_structure": "a calculated one from the Alexandria database"}, "values": {"sites": {"Sc1": {"Vzz_1e21_V_per_m2": 0.62, "asymmetry": 0.61, "Vzz_axis": "along a", "isotope": "45Sc", "quadrupole_coupling_size_MHz": 3.29, "highest_NQR_line_MHz": 0.677}, "Sc2": {"Vzz_1e21_V_per_m2": -0.37, "asymmetry": 0.2, "Vzz_axis": "along a", "isotope": "45Sc", "quadrupole_coupling_size_MHz": 1.95, "highest_NQR_line_MHz": 0.416}, "Co": {"Vzz_1e21_V_per_m2": -0.54, "asymmetry": 0.49, "isotope": "59Co", "quadrupole_coupling_size_MHz": 5.43, "highest_NQR_line_MHz": 1.14}, "Ag1": {"Vzz_1e21_V_per_m2": 5.84, "asymmetry": 0.48}, "Ag2": {"Vzz_1e21_V_per_m2": -1.17, "asymmetry": 0.7}, "Ag3": {"Vzz_1e21_V_per_m2": -5.27, "asymmetry": 0.37}}}, "ground_state": {"method": "r²SCAN", "program": "dft", "energy_above_hull_meV_per_atom": 29, "magnetic_order": "antiferromagnetic"}, "notes_on_the_results": {"notes": ["At Sc1, a coarser mesh of k-points changes the gradient by 7%.", "At Sc2, a coarser mesh of k-points changes the gradient by 13%.", "At Co, Ag1, Ag2 and Ag3, a coarser mesh of k-points may change the gradient by up to a quarter, or by 0.04 × 10²¹ V/m² where it is small."]}, "run_times": {"this_property": ["r²SCAN single point with electric field gradients, 2 runs (24 atoms, spin-polarised): 2.6 min (192 k-points) and 5.1 min (576 k-points) on 16 vCPUs (AMD EPYC)."]}}